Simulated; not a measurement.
{"formula": "NiSeO3", "space_group": "Pnma", "property": "phonon spectrum", "method": {"name": "harmonic phonons by finite displacements in r²SCAN+U", "program": "The DFT code for the forces and phonopy 4.13 for the interpolation, with our own scripts for the force constants and sums", "known_error": "In our tests of r²SCAN on magnetic insulators, mostly with a U, the highest optical frequency at Γ, without any longitudinal shift, was typically 1% from the measured one and at worst 35% (17 crystals), and the entropy, which lacks the spins' part, up to 22% too low (4)."}, "notes": ["The force constants are from frozen waves at 9 distinct wavevectors, on a superlattice that is at least 15 Å across.", "The LO–TO splitting is from Born charges and ε∞ found by perturbation theory with PBEsol+U, on the crystal as relaxed in PBEsol+U, with a U of 6.2 eV on Ni, so the longitudinal modes and the highest frequency are less sure than the rest.", "The optical frequencies at Γ are without the shift of the longitudinal modes.", "The sums over the modes are given whether or not the crystal survives to each temperature, and leave out anharmonicity, thermal expansion and the spins' part.", "An instability between the calculated wavevectors could be missed, as could a weak one to a uniform strain.", "The Debye temperature is that of a Debye spectrum with the same mean frequency, and can lie far from the usual one, which rests on the sound waves.", "The dispersion's lines are in the reciprocal axes of the conventional cell, and run from Γ up to the wave that doubles the primitive cell. A point with * is interpolated, which is least sure for the lowest branches, and can make a real mode imaginary. At ζ = 0 the longitudinal modes have their shift for that direction.", "Wavevectors q are in the reciprocal axes of the conventional cell.", "The remaining notes are on the crystal's structure and ground state.", "A real form can lie above another if it is made at high pressure or temperature. DFT can also misrank two forms, as r²SCAN puts rutile above anatase, and hcp Co above bcc.", "In our tests on oxides of divalent Mn or Ni, the gap in r²SCAN with a U was mostly too narrow, by up to 1.8 eV.", "r²SCAN+U can choose the wrong magnetic order, or give one to a crystal that really has none."], "values": {"has_imaginary_modes": false, "highest_frequency_cm-1": 795, "optical_frequencies_at_gamma_cm-1": [127, 134, 137, 146, 153, 159, 165, 170, 171, 175, 189, 189, 204, 209, 211, 214, 228, 230, 232, 234, 238, 256, 260, 275, 288, 293, 302, 312, 312, 330, 335, 345, 374, 388, 389, 421, 422, 430, 434, 447, 455, 471, 477, 481, 507, 647, 655, 659, 666, 668, 677, 682, 740, 740, 749, 754, 780], "highest_longitudinal_frequency_at_gamma_cm-1": 795, "frequencies_at_zone_boundary_cm-1": {"q = (0, 1/2, 0)": [70, 70, 87, 87, 119, 119, 148, 148, 152, 152, 165, 165, 188, 188, 197, 197, 216, 216, 225, 225, 233, 233, 248, 248, 268, 268, 273, 273, 299, 299, 303, 303, 342, 342, 379, 379, 396, 396, 403, 403, 441, 441, 447, 447, 482, 482, 495, 495, 654, 654, 673, 673, 675, 675, 739, 739, 758, 758, 767, 767], "q = (1/2, 0, 0)": [85, 85, 90, 90, 138, 138, 140, 140, 169, 169, 181, 181, 181, 181, 193, 193, 195, 195, 222, 222, 233, 233, 238, 238, 239, 239, 290, 290, 302, 302, 303, 303, 333, 333, 374, 374, 390, 390, 412, 412, 434, 434, 461, 461, 470, 470, 521, 521, 650, 650, 665, 665, 683, 683, 700, 700, 747, 747, 785, 785], "q = (0, 0, 1/2)": [104, 104, 116, 116, 130, 130, 143, 143, 153, 153, 173, 173, 186, 186, 202, 202, 203, 203, 215, 215, 222, 222, 242, 242, 247, 247, 285, 285, 307, 307, 313, 313, 324, 324, 346, 346, 372, 372, 418, 418, 445, 445, 470, 470, 478, 478, 483, 483, 648, 648, 672, 672, 701, 701, 725, 725, 759, 759, 773, 773], "q = (1/2, 1/2, 0)": [110, 110, 110, 110, 125, 125, 125, 125, 162, 162, 162, 162, 187, 187, 187, 187, 221, 221, 221, 221, 228, 228, 228, 228, 269, 269, 269, 269, 305, 305, 305, 305, 357, 357, 357, 357, 401, 401, 401, 401, 444, 444, 444, 444, 495, 495, 495, 495, 666, 666, 666, 666, 686, 686, 686, 686, 769, 769, 769, 769], "q = (0, 1/2, 1/2)": [110, 110, 112, 112, 131, 131, 136, 136, 156, 156, 160, 160, 201, 201, 201, 201, 210, 210, 214, 214, 223, 223, 237, 237, 276, 276, 282, 282, 291, 291, 293, 293, 333, 333, 335, 335, 394, 394, 408, 408, 442, 442, 462, 462, 483, 483, 484, 484, 654, 654, 668, 668, 712, 712, 713, 713, 763, 763, 770, 770], "q = (1/2, 0, 1/2)": [116, 116, 133, 133, 136, 136, 150, 150, 153, 153, 157, 157, 167, 167, 178, 178, 201, 201, 221, 221, 229, 229, 240, 240, 260, 260, 299, 299, 303, 303, 305, 305, 320, 320, 361, 361, 365, 365, 426, 426, 448, 448, 465, 465, 468, 468, 482, 482, 670, 670, 673, 673, 680, 680, 699, 699, 758, 758, 783, 783], "q = (1/2, 1/2, 1/2)": [128, 128, 128, 128, 136, 136, 136, 136, 160, 160, 160, 160, 170, 170, 170, 170, 213, 213, 213, 213, 234, 234, 234, 234, 284, 284, 284, 284, 296, 296, 296, 296, 336, 336, 336, 336, 402, 402, 402, 402, 458, 458, 458, 458, 478, 478, 478, 478, 665, 665, 665, 665, 695, 695, 695, 695, 771, 771, 771, 771]}, "dispersion_cm-1": {"(ζ, 0, 0)": {"ζ = 0": [0, 0, 0, 127, 134, 137, 146, 153, 159, 165, 170, 171, 175, 189, 189, 206, 209, 211, 214, 230, 232, 234, 236, 238, 256, 267, 275, 288, 299, 302, 312, 312, 330, 335, 345, 374, 389, 397, 421, 422, 430, 434, 447, 455, 471, 481, 507, 531, 647, 655, 659, 666, 668, 677, 684, 740, 740, 749, 780, 795], "ζ = 1/4*": [45, 48, 80, 120, 124, 128, 149, 150, 156, 170, 174, 180, 187, 188, 189, 191, 203, 214, 215, 230, 231, 231, 233, 233, 249, 260, 280, 289, 298, 301, 310, 310, 329, 334, 363, 372, 383, 401, 412, 419, 432, 434, 452, 460, 468, 478, 511, 529, 648, 652, 665, 666, 672, 681, 683, 728, 742, 750, 780, 792], "ζ = 1/2": [85, 85, 90, 90, 138, 138, 140, 140, 169, 169, 181, 181, 181, 181, 193, 193, 195, 195, 222, 222, 233, 233, 238, 238, 239, 239, 290, 290, 302, 302, 303, 303, 333, 333, 374, 374, 390, 390, 412, 412, 434, 434, 461, 461, 470, 470, 521, 521, 650, 650, 665, 665, 683, 683, 700, 700, 747, 747, 785, 785]}, "(0, ζ, 0)": {"ζ = 0": [0, 0, 0, 130, 134, 137, 146, 153, 159, 165, 170, 171, 175, 189, 190, 204, 209, 211, 214, 228, 230, 234, 238, 247, 256, 260, 288, 288, 293, 302, 312, 312, 330, 335, 365, 374, 388, 389, 421, 422, 430, 434, 447, 455, 477, 481, 496, 507, 655, 659, 666, 668, 677, 682, 740, 740, 749, 754, 756, 780], "ζ = 1/4*": [36, 44, 59, 109, 126, 140, 146, 147, 157, 160, 169, 170, 173, 196, 198, 200, 205, 210, 227, 227, 231, 236, 240, 245, 257, 262, 285, 291, 293, 296, 305, 312, 330, 349, 357, 383, 392, 394, 410, 416, 435, 436, 445, 453, 477, 486, 491, 503, 654, 656, 669, 670, 676, 680, 739, 740, 755, 756, 758, 776], "ζ = 1/2": [70, 70, 87, 87, 119, 119, 148, 148, 152, 152, 165, 165, 188, 188, 197, 197, 216, 216, 225, 225, 233, 233, 248, 248, 268, 268, 273, 273, 299, 299, 303, 303, 342, 342, 379, 379, 396, 396, 403, 403, 441, 441, 447, 447, 482, 482, 495, 495, 654, 654, 673, 673, 675, 675, 739, 739, 758, 758, 767, 767]}, "(0, 0, ζ)": {"ζ = 0": [0, 0, 0, 127, 134, 137, 149, 153, 159, 165, 170, 171, 175, 189, 189, 204, 209, 211, 214, 228, 232, 234, 235, 253, 256, 260, 275, 288, 293, 302, 312, 330, 334, 335, 345, 388, 389, 390, 421, 422, 430, 434, 447, 455, 471, 477, 500, 507, 647, 655, 659, 666, 677, 682, 740, 740, 749, 754, 764, 783], "ζ = 1/4*": [57, 66, 100, 132, 134, 138, 143, 144, 148, 158, 162, 167, 170, 196, 200, 200, 206, 212, 218, 224, 231, 235, 235, 244, 245, 265, 266, 290, 297, 304, 314, 322, 324, 334, 336, 377, 380, 391, 406, 422, 439, 440, 455, 462, 475, 476, 493, 498, 646, 655, 669, 670, 672, 705, 728, 736, 753, 761, 763, 781], "ζ = 1/2": [104, 104, 116, 116, 130, 130, 143, 143, 153, 153, 173, 173, 186, 186, 202, 202, 203, 203, 215, 215, 222, 222, 242, 242, 247, 247, 285, 285, 307, 307, 313, 313, 324, 324, 346, 346, 372, 372, 418, 418, 445, 445, 470, 470, 478, 478, 483, 483, 648, 648, 672, 672, 701, 701, 725, 725, 759, 759, 773, 773]}}, "density_of_states": {"bin_width_cm-1": 40, "percent_of_modes": [0, 1, 4, 10, 11, 12, 5, 9, 5, 5, 5, 8, 4, 0, 0, 0, 7, 5, 3, 5]}, "mean_frequency_cm-1": 361, "mean_frequency_by_element_cm-1": {"Ni": 200, "Se": 266, "O": 447}, "debye_temperature_of_the_mean_frequency_K": 693, "widest_gap_cm-1": 115, "branch_groups": [{"branches": 48, "range_cm-1": [0, 531], "kinetic_energy_percent": {"O": 54, "Ni": 25, "Se": 21}}, {"branches": 12, "range_cm-1": [646, 795], "kinetic_energy_percent": {"O": 85, "Se": 15}}], "zero_point_energy_meV_per_atom": 67.2, "vibrational_free_energy_meV_per_atom": {"50 K": 67, "100 K": 66, "200 K": 58, "298 K": 42, "600 K": -43, "1000 K": -210}, "vibrational_entropy_J_per_K_mol_atoms": {"50 K": 0.8, "100 K": 4.1, "200 K": 12.0, "298 K": 18.9, "600 K": 33.8, "1000 K": 45.9}, "isochoric_heat_capacity_J_per_K_mol_atoms": {"50 K": 2.3, "100 K": 7.7, "200 K": 15.2, "298 K": 19.0, "600 K": 23.1, "1000 K": 24.2}, "isochoric_specific_heat_at_298_K_J_per_g_K": 0.513, "mean_on_site_force_constant_N_per_m": {"Ni": 156, "Se": 515, "O": 223}, "rms_displacement_along_one_axis_at_298_K_Å": {"Ni": 0.072, "Se": 0.065, "O": 0.079}, "rms_displacement_along_one_axis_at_0_K_Å": {"Ni": 0.041, "Se": 0.035, "O": 0.055}, "rms_displacement_by_axis_at_298_K_Å": {"Ni": {"a": 0.073, "b": 0.071, "c": 0.071}, "Se": {"a": 0.063, "b": 0.069, "c": 0.062}, "O": {"a": 0.083, "b": 0.077, "c": 0.076}}}, "measured": ["Measured on NiSeO3 (phase not stated): standard entropy 103.3 J/(mol K) (298 K).", "Measured on NiSeO3 (phase not stated): standard entropy 24.7 cal/(mol K) (298 K)."], "structure": {"cell": {"a": 5.903, "b": 7.548, "c": 4.949}, "sites": [["Ni", "4a", 0, 0, 0], ["Se", "4c", 0.0212, 0.25, 0.4805], ["O", "4c", 0.0719, 0.25, 0.8237], ["O", "8d", 0.183, 0.0753, 0.361]], "relaxed_in": "r²SCAN+U (U = 2.4 eV on Ni)", "starting_structure": "a calculated one from the Materials Project"}, "ground_state": {"method": "r²SCAN+U", "program": "dft", "energy_above_hull_meV_per_atom": 17, "magnetic_order": "antiferromagnetic"}, "notes_on_the_results": {"notes": ["The zone's boundary is listed only where a wave doubles the cell. The softest mode there has 45% of its kinetic energy on Se, 32% on Ni and 23% on O, and moves the atoms mostly along a.", "The forces are those of its calculated antiferromagnetic order at 0 K.", "The remaining notes are on the crystal's structure and ground state.", "The crystal lies 17 meV per atom above another structure of this formula, one from the Materials Project in space group C2/c."]}, "run_times": {"this_property": ["r²SCAN+U single point, 111 runs (spin-polarised): from 20 s (20 atoms, 128 k-points) to 5.5 min (80 atoms, 32 k-points) on 16 vCPUs, summing to 3.6 h.", "PBEsol+U single point (20 atoms, 54 k-points, spin-polarised): 30 s on 4 vCPUs (AMD EPYC).", "PBEsol+U single point (20 atoms, 180 k-points, spin-polarised): 15 s on 16 vCPUs (AMD EPYC).", "PBEsol+U relaxation (20 atoms, 54 k-points, spin-polarised, 8 steps): 18 s on 16 vCPUs (AMD EPYC).", "PBEsol+U single point with band energies, 3 runs (20 atoms, 180 k-points, spin-polarised): from 16 s (bands at 10 k-points) to 26 s (bands at 102 k-points) on 16 vCPUs, summing to 65 s.", "PBEsol+U DFPT permittivity and Born charges with their ground state (20 atoms, 54 k-points, 96-point k-mesh for the field's response in a reduced basis, spin-polarised): 4.3 min on 16 vCPUs (AMD EPYC).", "phonopy, phonon spectrum and thermal properties from given force constants (20 atoms): 7 s on 4 vCPUs (Intel Xeon).", "phonopy, phonon density of states from given force constants (20 atoms): 2 s on 4 vCPUs (Intel Xeon).", "phonopy, phonon dispersion from given force constants (20 atoms): 2 s on 4 vCPUs (Intel Xeon).", "Together these used 60 vCPU-hours."]}}